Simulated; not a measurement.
{"material": "amorphous Sb₁₈Ga₈Te₇₄", "family": "selector and phase-change alloys", "design": {"base": "Te", "second": "Sb", "second_percent": 18, "third": "Ga", "third_percent": 8, "fourth": null, "fourth_percent": 0}, "nominal_atomic_percent": {"Ga": 8.0, "Sb": 18.0, "Te": 74.0}, "method": "One cell of this glass, which learned potentials quenched from the melt and DFT then relaxed. One cell's values scatter about the glass's. The melts were cooled under a load, which was chosen to bring six trial glasses near their measured densities. So fast a quench leaves more disorder than a real glass has, and the composition may really crystallise or unmix. The cells were relaxed in r²SCAN+rVV10 at one k-point, without spin, first by VASP and then more tightly by our DFT code, which moved this cell's atoms by up to 1.26 Å. The density, the neighbours, the spectrum and HSE06's levels are our DFT code's, of the cells as it left them. The moduli, the formation energy and any dielectric constant are VASP's, of the cells as VASP had left them. A cell counts as relaxed if no force is over 0.15 eV/Å. A learned potential proposes how the ions follow a strain or a field, and directions in which it slides are pinned. That can leave one cell's modulus a fifth too high. The moduli are Voigt's averages, an upper bound. Neighbours are counted within 0.4 Å of the sum of their covalent radii but not across four-membered rings, and their means are over the atoms. The mean bond length averages each kind of bond's median. The formation energy is from the elements' crystals and molecules, whose runs had their own cutoff and k-meshes, with no correction. The electrons' responses are plain r²SCAN's. The spectrum is our DFT code's, of independent electrons on a 2×2×2 mesh, with the empty bands raised by HSE06's shift. Tauc's line is fitted where α is 100,000 to 400,000 per cm. The index is at 1550 nm, from that spectrum alone. The index leaves out the defects' absorption, below the Tauc gap or under 0.25 eV in r²SCAN. A nearly gapless cell's index can be a fifth from the others'. In plain r²SCAN this cell's gap is 0.27 eV at Γ, but 0.12 eV on the spectrum's mesh, so a gap at Γ overstates its band gap.", "check_against_measurements": {"summary": "Against measurements on chalcogenide films and glasses, this method's mean error, and its root-mean-square error in a change, were: density 3% low and 4% (32 cases, and 1 with no value); Young's modulus 14% low and 20% (32 cases); index 7% high and 11% (18 cases); dielectric constant κ 4% high and 24% (8 cases, and 2 with no value); Tauc gap 22% low and 29% (27 cases). Over amorphous materials of all sorts, they were 1% high and 2% for 50 bond lengths, and 1% high and 13% for 53 coordination numbers. Between like materials the Tauc gap did no better than predicting no change. There were too few cases to judge dielectric constant κ. No formation energy or thermal conductivity was compared. The check didn't have our DFT code's relaxation, spectra and levels, so the errors with those are untested.", "properties": {"density": {"bar": "met", "least_change_taken_as_resolved": "10%"}, "Young's modulus": {"bar": "missed, with an error in a change of 20%, against a bar of 13% and 44% for predicting no change", "least_change_taken_as_resolved": "22%"}, "refractive index": {"bar": "missed, with an error in a change of 11%, against a bar of 3.5% and 22% for predicting no change", "least_change_taken_as_resolved": "13%"}, "mean bond length": {"bar": "missed, with an error in a change of 2.7% among films, against a bar of 2% and 22% for predicting no change", "least_change_taken_as_resolved": "4%"}, "mean coordination number": {"bar": "missed, with an error in a change of 13% (15% among films), against a bar of 10% and 69% for predicting no change", "least_change_taken_as_resolved": "17%"}}, "failed": {"Tauc gap, between like materials": "an error in a change of 29%, against a bar of 9% and 24% for predicting no change"}}, "atoms_in_the_cell": {"Ga": 8, "Sb": 18, "Te": 74}, "density_g_per_cm3": 5.699, "youngs_modulus_gpa": null, "mean_coordination": 2.54, "mean_bond_length_angstrom": 2.807, "formation_energy_ev_per_atom": -0.02, "refractive_index": 4.434, "tauc_gap_ev": 0.721, "bulk_modulus_gpa": null, "shear_modulus_gpa": null, "hse06_gap_between_levels_at_gamma_ev": 0.454, "failures": ["It gave no response to a field. As VASP had left it, its gap in r²SCAN is under 0.25 eV, which is too narrow for a finite field."], "structure_from_the_learned_potential": {"cubic_cell_side_angstrom": 14.999, "positions_angstrom": {"Ga": [[6.246, 8.104, 6.803], [0.233, 11.903, 11.658], [9.283, 0.919, 8.802], [3.774, 12.15, 12.394], [13.786, 1.169, 4.281], [2.863, 7.462, 7.668], [7.158, 1.14, 11.905], [9.984, 9.425, 6.477]], "Sb": [[3.236, 1.316, 11.665], [9.708, 2.352, 5.476], [6.295, 0.899, 4.251], [7.902, 13.247, 14.886], [0.108, 13.583, 6.843], [14.355, 10.629, 0.249], [7.986, 4.837, 14.344], [4.092, 4.81, 2.651], [7.697, 9.772, 9.844], [0.222, 3.52, 9.135], [3.173, 5.504, 11.723], [12.919, 10.193, 9.541], [4.476, 13.762, 7.095], [14.99, 7.523, 9.923], [7.783, 7.284, 2.675], [2.403, 1.553, 4.378], [13.588, 9.583, 4.057], [12.337, 6.034, 6.233]], "Te": [[0.6, 6.106, 7.466], [6.05, 9.997, 14.132], [8.678, 7.719, 8.024], [8.247, 13.832, 7.672], [0.587, 13.565, 2.359], [10.859, 8.164, 14.99], [9.352, 14.61, 1.961], [12.346, 1.801, 14.394], [2.433, 13.234, 5.24], [1.189, 10.731, 2.431], [9.685, 0.589, 11.369], [4.943, 5.945, 7.228], [0.122, 1.573, 6.519], [5.95, 11.821, 1.331], [11.675, 2.379, 3.466], [5.541, 10.314, 8.085], [6.32, 12.239, 11.881], [6.348, 7.776, 11.38], [3.198, 14.08, 14.063], [8.873, 4.586, 10.167], [6.411, 3.73, 11.794], [6.034, 14.553, 10.112], [7.951, 10.88, 5.654], [12.027, 13.033, 13.417], [11.059, 8.134, 4.474], [0.44, 13.33, 13.852], [0.258, 7.266, 3.934], [4.723, 1.547, 6.58], [4.139, 3.234, 13.639], [6.513, 4.771, 4.438], [3.292, 9.93, 13.653], [0.323, 5.168, 11.572], [13.372, 8.054, 1.358], [3.196, 3.205, 9.456], [2.235, 6.823, 14.254], [8.111, 3.42, 2.573], [6.322, 0.539, 14.343], [5.758, 8.994, 4.234], [8.95, 9.677, 1.364], [9.71, 11.829, 3.731], [9.885, 5.461, 1.557], [12.235, 4.097, 8.602], [2.403, 4.339, 4.859], [13.535, 13.459, 4.277], [12.128, 6.885, 9.683], [14.139, 1.272, 10.714], [13.468, 4.999, 3.866], [9.695, 5.155, 5.886], [14.909, 10.27, 6.753], [10.74, 3.254, 12.022], [5.994, 6.52, 0.554], [13.182, 4.364, 0.125], [4.413, 1.562, 2.256], [3.063, 8.198, 10.194], [2.42, 11.856, 10.103], [3.663, 7.69, 2.839], [2.204, 14.481, 9.126], [7.615, 2.85, 8.346], [10.185, 14.047, 5.539], [14.99, 9.454, 12.536], [0.353, 1.675, 2.24], [10.933, 9.412, 11.392], [11.563, 1.394, 7.544], [9.597, 1.577, 14.962], [13.338, 12.903, 10.184], [5.73, 13.183, 4.357], [1.631, 4.652, 0.788], [0.71, 1.97, 12.826], [2.558, 9.602, 6.143], [12.009, 12.28, 1.071], [12.156, 5.819, 12.924], [11.588, 11.268, 7.354], [8.82, 6.937, 12.586], [9.843, 11.783, 12.262]]}}, "structure_relaxed_by_dft": {"cubic_cell_side_angstrom": 15.258, "positions_angstrom": {"Ga": [[6.499, 8.296, 6.954], [15.231, 12.49, 12.026], [9.592, 1.035, 8.953], [3.678, 12.587, 12.529], [14.047, 1.13, 4.105], [3.262, 7.308, 7.963], [7.183, 1.219, 12.02], [10.197, 9.64, 6.574]], "Sb": [[3.232, 1.247, 11.636], [9.992, 2.431, 5.477], [6.423, 1.073, 4.288], [7.753, 13.612, 15.0], [0.164, 13.95, 6.907], [14.628, 10.781, 0.149], [8.025, 5.156, 14.924], [4.373, 4.809, 2.957], [7.585, 9.957, 10.098], [0.733, 3.477, 9.354], [3.289, 5.395, 12.251], [13.057, 10.312, 9.938], [4.639, 13.965, 7.003], [0.196, 7.497, 9.973], [8.248, 7.51, 3.026], [2.429, 1.507, 4.294], [13.711, 9.656, 3.926], [12.627, 6.016, 6.335]], "Te": [[0.93, 5.893, 7.718], [5.939, 10.225, 14.209], [8.901, 8.042, 8.249], [9.06, 14.022, 7.766], [0.742, 13.635, 2.399], [11.297, 7.841, 15.071], [9.102, 14.871, 1.916], [12.215, 1.719, 14.612], [2.444, 13.26, 5.397], [1.235, 10.883, 2.308], [9.803, 0.779, 11.612], [5.409, 5.991, 7.449], [0.153, 1.57, 6.356], [5.901, 12.038, 1.099], [11.935, 2.445, 3.428], [5.701, 10.525, 8.129], [6.177, 12.657, 11.776], [6.015, 7.908, 11.388], [3.028, 14.457, 14.299], [8.717, 4.603, 10.424], [6.621, 3.828, 12.063], [6.285, 14.932, 10.075], [8.311, 11.175, 5.603], [11.674, 13.292, 14.092], [11.323, 8.213, 4.68], [0.251, 13.756, 14.322], [0.05, 7.377, 4.446], [4.718, 1.523, 6.54], [3.285, 3.069, 13.855], [6.727, 4.77, 4.618], [3.231, 10.288, 13.645], [0.438, 5.165, 11.675], [13.804, 8.202, 1.171], [3.557, 3.283, 9.609], [2.414, 6.994, 14.522], [8.365, 3.472, 2.709], [6.122, 0.58, 14.359], [6.131, 9.22, 4.431], [9.224, 9.733, 1.472], [9.936, 11.729, 3.425], [10.135, 5.513, 1.608], [12.66, 4.083, 8.767], [2.374, 4.244, 4.89], [13.746, 13.712, 4.293], [12.664, 7.444, 9.661], [14.04, 0.618, 10.207], [13.658, 5.163, 3.834], [9.937, 5.204, 6.125], [14.523, 10.421, 6.784], [10.953, 3.252, 12.494], [6.279, 6.982, 1.052], [14.121, 4.148, 0.075], [4.576, 1.952, 2.248], [3.404, 8.45, 10.341], [2.056, 12.411, 10.353], [3.616, 7.923, 3.868], [2.282, 14.835, 8.999], [7.754, 2.792, 8.469], [10.661, 14.399, 5.478], [15.127, 9.922, 12.589], [0.405, 1.598, 2.091], [11.024, 9.586, 11.753], [11.857, 1.668, 7.652], [9.507, 1.657, 0.078], [13.002, 13.406, 10.96], [5.893, 13.604, 4.309], [1.433, 5.218, 1.081], [0.415, 1.652, 12.204], [2.709, 9.201, 6.183], [12.341, 12.233, 1.255], [12.825, 5.858, 13.561], [11.986, 11.425, 7.48], [8.91, 6.987, 12.987], [9.726, 11.749, 12.868]]}}, "structure_as_vasp_had_left_it": {"cubic_cell_side_angstrom": 15.226, "positions_angstrom": {"Ga": [[6.433, 8.241, 6.883], [0.184, 12.285, 11.847], [9.435, 0.927, 8.977], [3.853, 12.446, 12.55], [13.992, 1.13, 4.267], [3.112, 7.276, 7.911], [7.078, 1.157, 12.043], [10.198, 9.527, 6.504]], "Sb": [[3.241, 1.307, 11.743], [9.913, 2.441, 5.658], [6.347, 1.273, 4.273], [7.951, 13.537, 15.031], [0.187, 13.926, 7.089], [14.669, 10.681, 0.144], [8.121, 4.924, 14.617], [4.119, 4.892, 2.827], [7.73, 9.944, 9.988], [0.133, 3.666, 9.521], [3.3, 5.66, 12.119], [13.094, 10.498, 9.894], [4.716, 13.995, 6.975], [0.153, 7.609, 10.093], [8.045, 7.425, 2.677], [2.348, 1.544, 4.333], [13.787, 9.601, 3.899], [12.557, 6.14, 6.157]], "Te": [[0.744, 6.024, 7.727], [6.138, 10.129, 14.289], [8.866, 7.925, 8.142], [8.742, 13.914, 7.848], [0.675, 13.66, 2.414], [11.132, 8.097, 15.113], [9.312, 14.843, 1.966], [12.277, 1.61, 14.346], [2.419, 13.241, 5.538], [1.257, 10.903, 2.375], [9.643, 0.62, 11.606], [5.287, 5.969, 7.392], [0.123, 1.592, 6.528], [6.137, 11.953, 1.226], [11.85, 2.391, 3.562], [5.632, 10.407, 8.17], [6.366, 12.521, 11.862], [6.381, 7.92, 11.53], [3.196, 14.353, 14.274], [8.795, 4.554, 10.297], [6.475, 3.788, 11.98], [6.2, 14.761, 10.122], [8.267, 11.111, 5.683], [12.026, 13.156, 13.764], [11.245, 8.216, 4.47], [0.411, 13.555, 14.153], [0.103, 7.228, 4.208], [4.702, 1.611, 6.566], [3.985, 3.292, 13.771], [6.621, 4.738, 4.517], [3.425, 10.18, 13.746], [0.425, 5.351, 11.903], [13.681, 8.088, 1.103], [3.017, 3.157, 9.557], [2.398, 6.996, 14.579], [8.342, 3.494, 2.63], [6.207, 0.495, 14.461], [6.036, 9.205, 4.361], [9.236, 9.709, 1.321], [10.009, 12.198, 3.862], [10.076, 5.536, 1.531], [12.414, 4.425, 8.856], [2.326, 4.284, 4.948], [13.786, 13.676, 4.343], [12.471, 7.251, 9.546], [14.229, 1.422, 11.127], [13.566, 5.016, 3.74], [9.877, 5.243, 6.014], [14.644, 10.231, 6.702], [10.732, 3.217, 12.191], [6.153, 6.599, 0.655], [13.56, 4.02, 15.06], [4.409, 2.009, 2.236], [3.174, 8.356, 10.299], [2.359, 12.234, 10.3], [3.507, 7.956, 3.832], [2.179, 14.834, 9.271], [7.646, 2.744, 8.452], [10.641, 14.355, 5.699], [15.002, 9.761, 12.551], [0.31, 1.64, 2.189], [11.01, 9.521, 11.53], [11.717, 1.62, 7.802], [9.613, 1.648, 0.057], [13.426, 13.257, 10.432], [5.905, 13.694, 4.352], [1.523, 4.973, 0.986], [0.832, 2.096, 13.018], [2.616, 9.251, 6.171], [12.326, 12.083, 1.045], [12.412, 5.713, 13.172], [12.036, 11.266, 7.327], [8.885, 6.949, 12.709], [9.924, 11.826, 12.605]]}}, "notes_on_the_results": {"why_null": "Values of youngs_modulus_gpa, bulk_modulus_gpa and shear_modulus_gpa that aren't known to be sound are left out."}, "run_times": ["melt and quench on a learned NEP in LAMMPS, and an anneal on PET-MAD-S 1.6, 6 runs (100 atoms): 791 to 1,345 s each on 4 vCPUs (AMD EPYC).", "r²SCAN+rVV10 relaxation in our DFT code, 6 runs (100 atoms): 98 to 408 s each on 8 vCPUs (AMD EPYC).", "r²SCAN optical spectrum and HSE06 levels in our DFT code, 6 runs (100 atoms): 155 to 170 s each on 16 vCPUs (AMD EPYC)."]}